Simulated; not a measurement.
{"formula": "CaCr2Al20", "space_group": "Fd-3m", "property": "relaxed structure and formation energy", "method": {"name": "r²SCAN", "program": "dft", "known_error": "On magnetic metals in our tests, it missed measured formation enthalpies by 0.08 eV per atom and volumes by 2% on average. Its competing phases and elements may have used one too. Put on one zero, their energies agreed within 0.13 meV per atom in nine of ten, but about one magnetic run in fifty ended in another state."}, "notes": ["A learned potential took the relaxation's first steps, and DFT finished it. No distortion of lower symmetry was looked for, except any that an order of spins or orbitals brings, so the crystal may be unstable against one.", "The hull is built from a list of measured and predicted phases of these elements, in the same method. Most of those were relaxed by a learned potential and then loosely by DFT, which in a few left the potential's cell as it was.", "In our tests the cohesive energies of 22 transition metals missed by 0.4 eV per atom on average, and a compound carries its elements' errors in proportion.", "The states at the Fermi level are averaged over about 0.1 eV.", "A label such as Al1 counts that element's sites, in the structure's order.", "Our list of phases has no other structure of this formula, so none was compared.", "r²SCAN puts the magnetic metals Cr, Fe and Co too low in energy beside many of their compounds, so one that has been made can seem unstable, most of all where that element is among its competing phases. In our tests, the formation energies of CoSb, Co₂P, Zr₂Co, HfCo₂, FeGe, FeSi and Cr₃Si lay about 0.1 to 0.2 eV per atom above measured ones, but those of Pt's alloys with Cr or Fe (CrPt₃, FePt, FePt₃ and Fe₃Pt) lay about as far below.", "r²SCAN can give a metal moments that are too large, or that the real one lacks, and can choose the wrong order."], "structure": {"origin_choice": 2, "cell": {"a": 14.382}, "sites": [["Ca", "8a", 0.125, 0.125, 0.125], ["Cr", "16d", 0.5, 0.5, 0.5], ["Al", "16c", 0, 0, 0], ["Al", "48f", 0.4884, 0.125, 0.125], ["Al", "96g", 0.0584, 0.0584, 0.3262]], "relaxed_in": "r²SCAN", "before_relaxation": {"source": "a calculated one from the Materials Project", "space_group": "Fd-3m", "origin_choice": 2, "cell": {"a": 14.445}, "sites": [["Ca", "8a", 0.125, 0.125, 0.125], ["Cr", "16d", 0.5, 0.5, 0.5], ["Al", "16c", 0, 0, 0], ["Al", "48f", 0.4875, 0.125, 0.125], ["Al", "96g", 0.0588, 0.0588, 0.3259]]}}, "values": {"formation_energy_eV_per_atom": -0.111, "energy_above_hull_meV_per_atom": 6, "cohesive_energy_eV_per_atom": 3.63, "band_gap_eV": 0.0, "states_at_fermi_level_per_eV_per_atom": 0.34, "unenhanced_sommerfeld_coefficient_mJ_per_K2_per_mol_of_atoms": 0.81, "density_g_per_cm3": 3.05, "volume_Å3_per_atom": 16.17, "magnetic_order": "ferromagnetic", "kind_of_order_is_decided_in_this_method": true, "net_moment_μB_per_formula_unit": 3.18, "dimensions_of_bonding": 3, "is_polar": false, "nearest_neighbours_Å": {"Cr–Al": 2.55, "Al–Al": 2.7, "Ca–Al": 3.11}, "neighbours": {"Ca": "16 Al (4 at 3.11 and 12 at 3.20 Å)", "Cr": "12 Al (6 at 2.55 and 6 at 2.77 Å) [icosahedron]", "Al1": "12 Al at 3.08 Å and 2 Ca at 3.11 Å", "Al2": "2 Cr at 2.55 Å and 10 Al (2 at 2.70, 4 at 2.78 and 4 at 2.81 Å)", "Al3": "10 Al at 2.70 to 3.08 Å, 1 Cr at 2.77 Å and 1 Ca at 3.20 Å"}, "lowest_mixture_of_other_formulas": [{"formula": "Al", "share_of_atoms": 0.522}, {"formula": "CrAl3", "space_group": "I4/mmm", "share_of_atoms": 0.348, "formation_energy_eV_per_atom": -0.201, "structure_is_from": "the Materials Project"}, {"formula": "CaAl2", "space_group": "Fd-3m", "share_of_atoms": 0.13, "formation_energy_eV_per_atom": -0.363, "structure_is_from": "the Materials Project"}], "energy_above_that_mixture_meV_per_atom": 6}, "notes_on_the_results": {"notes": ["The formation energy is relative to fcc Ca, antiferromagnetic bcc Cr and fcc Al.", "The relaxed crystal is itself among the listed phases, one from the Materials Project, and the Materials Project or the COD lists a sample in its space group."]}, "run_times": {"relaxation_and_ground_state": ["The learned potential PET-OMat, first guess at the structure, which DFT may not use (46 atoms): 12 s on 4 vCPUs (AMD EPYC).", "r²SCAN single point (46 atoms, 16 k-points, spin-polarised): 19 s on 4 vCPUs (AMD EPYC).", "r²SCAN single point, 10 runs: from 11 s (46 atoms, 4×4×4 k-mesh, light settings) to 70 s (92 atoms, 64 k-points, spin-polarised) on 16 vCPUs (AMD EPYC), summing to 4.8 min.", "r²SCAN relaxation, 2 runs (spin-polarised, 4 steps): 14 s (46 atoms, 4×4×4 k-mesh) and 79 s (92 atoms, 36 k-points) on 16 vCPUs (AMD EPYC).", "r²SCAN single point with band energies (46 atoms, 5×5×5 k-mesh, bands at 32 k-points, spin-polarised): 31 s on 16 vCPUs (AMD EPYC).", "Together these used 1.9 vCPU-hours."]}}